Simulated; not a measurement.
{"formula": "Mn2O3F", "space_group": "Amm2", "property": "magnetocrystalline anisotropy and orbital moments", "method": {"name": "r²SCAN with spin–orbit coupling, in the projected form, by second variation", "program": "dft", "known_error": "Our tests hardly cover such a crystal, and so don't give its error. r²SCAN has no unique form for spins that can tilt. On 60 random magnets with small cells, in the DFT code but with older PAW data and coarser k-meshes, the spin–orbit part in its multicollinear form, which we trust less, differed from the projected form's by a median of 21%, and had the other sign for 6. In the projected form, second variation came within 10% of self-consistent runs for 56 of the 58 of those that had both."}, "notes": ["These values belong to the calculated collinear order, which may well not be the real one, and another order would have others.", "None of the insulators with first-row d³ or high-spin d⁵ ions that we set against measurement had a measured anisotropy over 0.3 meV per magnetic atom. Where the calculated one was larger, PBE and r²SCAN have differed by as much as a factor of two or three.", "The anisotropy is for 0 K, and includes the dipolar energy. We haven't tested the orbital moments against measurements.", "The remaining notes are on the crystal's structure and ground state.", "In our tests on oxides, the gap in r²SCAN with a U missed measured ones by 0.5 eV on average, and was about as often too wide as too narrow.", "r²SCAN+U can choose the wrong magnetic order, or give one to a crystal that really has none."], "caution": "Some of these results are doubtful; see the notes after them.", "values": {"anisotropy_constant_MJ_per_m3": 1.88, "anisotropy_energy_meV_per_magnetic_atom": 0.37, "easy_axis": "c", "hard_axis": "b", "direction_is_clear_of_the_known_error": null, "orbital_moments_μB": {"spins along c": {"Mn1": -0.02, "Mn2": -0.014, "O1": 0.003}, "spins along a": {"Mn1": -0.005, "Mn2": -0.011, "O1": 0.003}}}, "structure": {"cell": {"a": 2.887, "b": 6.184, "c": 6.99}, "sites": [["Mn", "2a", 0, 0, 0], ["Mn", "2b", 0.5, 0, 0.4695], ["O", "2a", 0, 0, 0.3043], ["O", "4e", 0.5, 0.1989, 0.9854], ["F", "2a", 0, 0, 0.6619]], "relaxed_in": "r²SCAN+U (U = 1.7 eV on Mn)", "starting_structure": "a calculated one from the Materials Project"}, "ground_state": {"method": "r²SCAN+U", "program": "dft", "energy_above_hull_meV_per_atom": 34, "magnetic_order": "antiferromagnetic"}, "notes_on_the_results": {"notes": ["In the calculated order, spins are parallel out to 2.89 Å, and opposed in all of the Mn1–Mn2 pairs at 3.42 Å and in none at 3.59 Å. An element's sites are numbered as they come in the structure. The real crystal's pattern can be another.", "These values may be far off, even in sign, since it is an insulator whose Mn has 4 of one spin's d orbitals, and none of the other's, over 80% full.", "Spin–orbit coupling is added to the collinear state by second variation. In r²SCAN the spin moments within atomic spheres are Mn1 ±3.13, Mn2 ±2.58, F ±0.04 μB. This calculation leaves out the U, so its moments and gap differ from the ground state's. Without spin–orbit coupling, and on a rough k-mesh, the gap is about 0.6 eV.", "The easiest direction comes out as c. Spins along a cost 0.367 meV per magnetic atom more, and along b, the hardest, 0.506. The barrier between the first two is K = 1.88 MJ/m³.", "In meV per magnetic atom, the energy along a less that along c is made of +0.396 from spin–orbit coupling in second variation and −0.029 from the dipolar fields between the atoms (without a sample's shape). Half the change in each element's spin–orbit energy is Mn +0.393, O +0.005, F +0.000. That splits what two elements cause together equally between them, and would add up to the first part if second order were exact.", "Orbital moments are means over a site's atoms, projected on orthogonalised (Löwdin) atomic orbitals, in second variation, and positive where parallel to the atom's spin.", "The dipolar part is summed over the spin density of the run without spin–orbit coupling. It leaves out each atom's field on itself, taking an atom to be all the points that lie nearest to it. With touching spheres as the atoms, it would be −0.013 meV per magnetic atom, in place of −0.029.", "In its projected form, r²SCAN sees the spin density only along the direction that is being tested, so a tilt of the spins away from that direction has no exchange field.", "The finest k-mesh has 1,440 points, with a smearing of 0.05 eV. The directions are compared by their free energies at that smearing. The PAW data and the cutoff, of 627 eV, are the defaults of the DFT code."]}, "run_times": {"this_property": ["r²SCAN single point (12 atoms, 180 k-points, spin-polarised): 28 s on 4 vCPUs (Intel Xeon).", "NumPy and SciPy, dipolar sum over the spin density: 7 s on 4 vCPUs (Intel Xeon).", "r²SCAN single point with force-theorem magnetic anisotropy, continued from the converged state (12 atoms, 180 k-points, 1,440-point k-mesh for the non-self-consistent bands, spin-polarised): 7.7 min on 4 vCPUs (Intel Xeon).", "Together these used 33 vCPU-minutes."]}}